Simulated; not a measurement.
{"formula": "Ba4BiPO", "space_group": "I4mm", "property": "Seebeck coefficient against doping and temperature", "of": {"carriers": "holes"}, "method": {"name": "Boltzmann equation at a constant relaxation time, on r²SCAN's bands with spin–orbit coupling and without rVV10", "program": "The DFT code and BoltzTraP2 26.3.1", "known_error": "In our tests on 18 doped crystals with gaps under 1 eV in r²SCAN, it missed 76 measured coefficients by 24 μV/K in the median, and nine in ten by under 100. Our checks add no k-points between the lines that a note describes, so a value can occasionally be off by several times what they show, above all where many bands cross near an edge, as in a supercell."}, "notes": ["The undoped values hang on the gap, and the coefficient above all on the assumption that electrons and holes have the same relaxation time. At 300 K they hold only for a perfect crystal, since a real one's defects can outnumber so few carriers.", "Each mass is that of one parabolic band with as many holes and the same conductivity or Seebeck coefficient. Those are of the holes alone, and count the undoped crystal's own among them.", "The values without an axis are for grains of all orientations side by side.", "While one sign of carrier conducts, the coefficient depends on how the relaxation time changes with energy, and not on its length. The second set of values has scattering in proportion to the density of states, which in doped crystals missed measurements by more, nearly always falling short, and sometimes had the wrong sign.", "The highest power factor is sought among the dopings of 10¹⁷ to 10²¹ per cm³ that give the coefficient the carriers' own sign, and leave the Fermi level within 0.5 eV of the gap.", "Doping only moves the Fermi level in the static crystal's bands, which is crude at 10²¹ per cm³. Phonon drag and polarons are left out, and whether the crystal can be so doped or so heated isn't calculated.", "The remaining notes are on the crystal's structure and ground state.", "The ground state's two gaps alone don't show whether spin–orbit coupling has inverted the bands.", "Without spin–orbit coupling, the gap in r²SCAN+rVV10 of a compound of Pb, Bi or Po can be far wider than the real one, as it is in PbTe and Bi₂Te₃.", "With spin–orbit coupling a gap in r²SCAN+rVV10 is usually too narrow, unless the bands are inverted, so it needn't be nearer the real one than the gap without."], "caution": "Some of these results are doubtful; see the notes after them.", "structure": {"cell": {"a": 5.148, "c": 18.263}, "sites": [["Ba", "2a", 0, 0, 0], ["Ba", "2a", 0, 0, 0.3603], ["Ba", "4b", 0, 0.5, 0.1601], ["Bi", "2a", 0, 0, 0.8055], ["P", "2a", 0, 0, 0.536], ["O", "2a", 0, 0, 0.1389]], "relaxed_in": "r²SCAN+rVV10", "starting_structure": "a calculated one from the Open Quantum Materials Database"}, "values": {"net_doping_per_cm3": [1e+18, 1e+19, 1e+20, 1e+21], "seebeck_coefficient_microvolt_per_K": {"300 K": [366, 183, 65, 16], "600 K": [446, 280, 119, 44], "900 K": [74, 315, 169, 69]}, "seebeck_coefficient_with_scattering_by_density_of_states_microvolt_per_K": {"300 K": [302, 121, 13, -34], "600 K": [364, 203, 46, -41], "900 K": [-8, 226, 85, -34]}, "seebeck_coefficient_by_axis_microvolt_per_K": {"a": {"300 K": [367, 184, 66, 13], "600 K": [449, 282, 121, 39], "900 K": [81, 317, 170, 65]}, "c": {"300 K": [358, 172, 25, 96], "600 K": [401, 248, 79, 129], "900 K": [-49, 272, 154, 144]}}, "conductivity_over_relaxation_time_1e18_per_ohm_m_s": {"300 K": [0.091, 0.85, 5.9, 19], "600 K": [0.071, 0.66, 5.0, 19], "900 K": [0.18, 0.52, 4.1, 18]}, "conductivity_over_relaxation_time_by_axis_1e18_per_ohm_m_s": {"a": {"300 K": [0.13, 1.2, 8.4, 27], "600 K": [0.1, 0.94, 7.3, 27], "900 K": [0.26, 0.75, 5.9, 25]}, "c": {"300 K": [0.016, 0.15, 0.75, 2.3], "600 K": [0.011, 0.099, 0.58, 2.6], "900 K": [0.032, 0.07, 0.47, 2.6]}}, "undoped_seebeck_coefficient_microvolt_per_K": {"300 K": -43, "600 K": -43, "900 K": -50}, "undoped_seebeck_coefficient_with_scattering_by_density_of_states_microvolt_per_K": {"300 K": -162, "600 K": -124, "900 K": -103}, "undoped_seebeck_coefficient_by_axis_microvolt_per_K": {"a": {"300 K": -27, "600 K": -32, "900 K": -43}, "c": {"300 K": -239, "600 K": -195, "900 K": -156}}, "undoped_conductivity_over_relaxation_time_1e18_per_ohm_m_s": {"300 K": 5.5e-05, "600 K": 0.02, "900 K": 0.18}, "undoped_conductivity_over_relaxation_time_by_axis_1e18_per_ohm_m_s": {"a": {"300 K": 7.6e-05, "600 K": 0.028, "900 K": 0.26}, "c": {"300 K": 1.2e-05, "600 K": 0.0042, "900 K": 0.034}}, "undoped_carriers_of_each_sign_per_cm3": {"300 K": 280000000000000.0, "600 K": 1.3e+17, "900 K": 1.6e+18}, "fermi_level_below_the_valence_band_top_eV": {"300 K": [-0.04, 0.03, 0.15, 0.44], "600 K": [-0.16, -0.03, 0.13, 0.42], "900 K": [-0.24, -0.12, 0.08, 0.39]}, "conductivity_mass_in_electron_masses": {"300 K": [0.31, 0.33, 0.48, 1.5], "600 K": [0.41, 0.43, 0.56, 1.5], "900 K": [0.56, 0.57, 0.69, 1.6]}, "seebeck_mass_in_electron_masses": {"300 K": [0.37, 0.38, 0.47, 0.53], "600 K": [0.43, 0.44, 0.48, 0.73], "900 K": [0.49, 0.49, 0.52, 0.79]}, "highest_power_factor_over_relaxation_time_1e10_W_per_m_K2_s": {"300 K": 3.0, "600 K": 7.5, "900 K": 12}, "doping_at_that_power_factor_per_cm3": {"300 K": 2e+19, "600 K": 6e+19, "900 K": 1e+20}, "seebeck_coefficient_at_that_power_factor_microvolt_per_K": {"300 K": 136, "600 K": 152, "900 K": 159}, "gap_of_these_bands_eV": 0.51}, "ground_state": {"method": "r²SCAN+rVV10", "program": "dft", "energy_above_hull_meV_per_atom": 2, "magnetic_order": "none"}, "notes_on_the_results": {"notes": ["The undoped crystal's own electrons and holes change the coefficient by 10 μV/K or more up to 10¹⁸ per cm³ at 600 K and up to 10¹⁹ at 900 K, and the second set's often at heavier doping and lower temperature too. Those values hang on the gap, and on giving electrons and holes the same relaxation time. r²SCAN usually makes a gap too narrow. HSE06 gives these bands a gap of 0.69 eV.", "The bands have a gap of 0.51 eV, against a gap of 0.87 eV without spin–orbit coupling.", "Within 0.3 eV of their top, the valence bands have maxima at the zone-boundary point k = (0, 0, 1) (one valley). Here k is in the reciprocal axes of the conventional cell. Valleys with a barrier of under 15 meV between them count as one. Where two bands cross, the interpolation can make the crossing look like a valley.", "The sums count the calculated bands' states within 1.2 eV of the band edges, with BoltzTraP2's limit on the Fermi function's argument (fd._FD_XMAX) set to 60. For the second set, our script finds the mean squared velocity at each energy in bins of 0.005 meV, on up to eight randomly shifted k-meshes.", "BoltzTraP2 interpolated the bands from 162 k-points that symmetry leaves distinct, and misses further points near the edges by about 1 meV. The crystal's lattice planes lie up to 9.1 Å apart, so each k-point near a band edge was put on a line of 12 across the zone, at right angles to those planes. As a check, the sums were repeated with lines of half as many, and with a Fourier series that is smoother from one line to the next, each time with other random shifts. That changes the given tables of Seebeck coefficients and conductivities by 3% or less, with a coefficient's size taken as at least 86 μV/K and at most 500."]}, "run_times": {"this_property": ["r²SCAN single point, 2 runs (7 atoms): 9 s (75 k-points) and 12 s (147 k-points) on 4 vCPUs (AMD EPYC).", "r²SCAN single point with band energies, 2 runs (7 atoms, 100 k-points): 10 s (bands at 3 k-points) and 18 s (bands at 61 k-points) on 4 vCPUs (AMD EPYC).", "r²SCAN+SOC single point with band energies, 3 runs (7 atoms, 72 k-points): from 12 s (bands at 20 k-points) to 16 s (bands at 43 k-points) on 16 vCPUs (AMD EPYC), summing to 43 s.", "r²SCAN+SOC single point with band energies (7 atoms, 72 k-points, bands at 7 k-points): 12 s on 4 vCPUs (AMD EPYC).", "r²SCAN+SOC single point with band energies (7 atoms, 72 k-points, bands at 94 k-points): 86 s on 4 vCPUs (Intel Xeon).", "BoltzTraP2, band interpolation and Boltzmann transport, 3 runs (7 atoms, 18 bands): from 25 s (162 irreducible k-points) to 30 s (117 irreducible k-points) on 4 vCPUs (AMD EPYC), summing to 81 s.", "BoltzTraP2, band interpolation and search for valleys (7 atoms, 18 bands, 74 irreducible k-points): 3 s on 4 vCPUs (AMD EPYC).", "Together these used 27 vCPU-minutes."]}}